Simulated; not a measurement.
{"formula": "LiAlO2", "space_group": "P4_12_12", "property": "relaxed structure and ground state", "method": {"name": "LDA", "program": "dft", "in_general": "The crystal is relaxed with density functional theory in a plane-wave PAW code, using LDA, the local density approximation, with spin. DFT starts from a learned potential's guess (PET-MAD or PET-OMat) where that lies near the starting structure, and from the starting structure too where the guess goes far. A few collinear magnetic orders are tried wherever a moment survives, and the relaxation keeps the starting symmetry unless such an order lowers it. All this is at 0 K, for perfectly ordered crystals, without zero-point energy, spin–orbit coupling, a Hubbard U or long-range dispersion forces.", "caveats": ["Its PAW files were made for PBE, and in tests two programs' LDA formation energies typically differed by 0.01 eV per atom, and by 0.02 in oxides."]}, "structure": {"cell": {"a": 5.102, "c": 6.168}, "sites": [["Li", "4a", 0.186, 0.186, 0], ["Al", "4a", 0.8255, 0.8255, 0], ["O", "8b", 0.1679, 0.7944, 0.9808]], "relaxed_in": "LDA", "starting_structure": "a measured one from the Crystallography Open Database", "before_relaxation": {"space_group": "P4_12_12", "cell": {"a": 5.159, "c": 6.27}, "sites": [["Li", "4a", 0.1864, 0.1864, 0], ["Al", "4a", 0.8261, 0.8261, 0], ["O", "8b", 0.1631, 0.7903, 0.9774]]}}, "values": {"volume_Å3_per_atom": 10.04, "density_g_per_cm3": 2.73, "formation_energy_eV_per_atom": -3.015, "band_gap_eV": 4.88, "least_direct_gap_eV": 4.88, "magnetic_order": "none"}, "measured": ["Measured at 345 K: a = 5.159 Å and c = 6.270 Å (Wiedemann et al., Chemistry of Materials, 2016; COD 4002659). The relaxed volume is 3.8% smaller. In the measured cell, the relaxed fractional coordinates put every atom within 0.04 Å of its measured place."], "notes_on_the_results": {"notes": ["Relaxed LiAlO₂: space group P4_12_12, 16 atoms in the primitive cell, 10.04 Å³ per atom, 2.73 g/cm³", "Neighbours: Li has 4 O (2 at 1.90 and 2 at 2.00 Å) [LiO₄, with angles of 85, 111 and 122°]. Al has 4 O (2 at 1.75 and 2 at 1.76 Å) [AlO₄ tetrahedron, angles 101 to 112°]. O has 2 Al at 1.75 and 1.76 Å and 2 Li at 1.90 and 2.00 Å. The shortest Li–Al distance is 2.60 Å, Li–Li 3.05 Å and Al–Al 3.08 Å.", "Formation energy: −3.015 eV per atom, from bcc Li (space group Im-3m), fcc Al (space group Fm-3m) and O₂ molecules.", "Magnetism: no moments survive from a start with parallel spins.", "Band gap (LDA): 4.88 eV, direct, at Γ."]}, "run_times": {"this_calculation": ["LDA single point, 2 runs (16 atoms): 12 s (64 k-points, spin-polarised) and 16 s (250 k-points) on 4 vCPUs (Intel Xeon).", "LDA relaxation (16 atoms, 64 k-points, 5 steps): 15 s on 4 vCPUs (Intel Xeon).", "LDA single point with band energies, 2 runs (16 atoms, 64 k-points): 4 s (bands at 3 k-points) and 23 s (bands at 58 k-points) on 4 vCPUs.", "Together these used 4.7 vCPU-minutes."]}}